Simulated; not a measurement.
{"fragment": "CH3CH2CH", "formula": "C3H6", "face": "Ni₂Al₃(10-11)", "about": "Part of a network of reactions for the thermal atomic layer deposition of Ni2Al3 on itself. The slab was cut from the crystal at rev-vdW-DF2's lattice (a = 4.023, c = 4.895 Å), and is 8.5 Å thick, with its lowest 56% of atoms held and Al outermost. In rev-vdW-DF2 it had the lowest surface energy of 27 endings of 9 low-index faces that aren't polar, each in its smallest cell, at chemical potentials midway between those of the film's equilibria with its two neighbouring solids. In rev-vdW-DF2's tests of this slab with Cl, CO and an adatom, a finer k-mesh than the energies' moved an energy of adsorption by up to 0.01 eV (0.9%), a wider cell (where the site was the same) by 0.01 eV (0.9%), and more held layers by 0.04 eV (2.9%), where the percentages are of those energies' mean size.", "method": "Plane-wave PAW DFT. rev-vdW-DF2 made the structures and vibrations, from starts that learned potentials proposed, and r²SCAN+rVV10, optB88-vdW and RPBE are single points on those structures. optB88-vdW is close kin to rev-vdW-DF2, so their agreement shows little, and RPBE has no dispersion, so it binds large fragments too weakly. A star marks what is adsorbed. Each fragment is alone in its cell on a clean face, where a film that grows is crowded and rough. Energies are electronic, with no zero-point energy unless they say so. The slab is Al60Ni30, with its lowest 50 atoms held, in a cell of 1.21 nm² by 27.5 Å, with a dipole correction. Its k-mesh is 2×2 shifted for structures and 3×3 for energies, which are extrapolated from a Gaussian smearing of 0.2 eV. Each energy had a search for lower electronic states. rev-vdW-DF2's also tested for a magnet, and the other methods have spin only where it found one. Free molecules and solids were relaxed in rev-vdW-DF2 too, in cells and meshes of their own, and each method has one cutoff for them and the slab. Atoms count as bonded within 1.22 times the sum of their covalent radii plus 0.1 Å, and hollows of different stacking aren't told apart. Wavenumbers are with the slab held still, so by the reduced mass the stretch of a bond to one of its atoms is too low, by up to about half where that atom is much the lighter.", "search": "The learned potential PET-MAD relaxed 112 starts, which were made by docking it at random sites. It then tried 64 changes to the lowest. Another learned potential relaxed 144 more starts. DFT relaxed 5 of the proposed structures.", "known_errors": ["Against 9 binding energies of H, O and small molecules on Ru, Rh and Ir, derived from measurements, the mean absolute error was 0.33 eV (29% of the mean size) in rev-vdW-DF2, 0.49 (43%) in r²SCAN+rVV10, 0.33 (29%) in optB88-vdW and 0.29 (25%) in RPBE. In rev-vdW-DF2, all of them were too strong. RPBE's error is mostly that of NH₃ and two alkanes, which it binds too weakly or not at all. In rev-vdW-DF2, 7 differences between them of over 0.2 eV (0.61 on average) were 25% off, and 100% had the right sign. So rev-vdW-DF2 missed our pass mark (0.2 eV and 25%, with differences under 50% off and 85% right in sign). Trends between faces are barely tested. No measured case had a halogen, a precursor or a large ligand, or was on Mo or a compound.", "A random 75 early fragments were searched again, about three times as hard and from another seed. In rev-vdW-DF2 that found a state over 0.1 eV lower (3% of a mean formation energy) in 6 of them, by at most 0.8 eV. The larger ones among them had had about 50 to 65 starts on PET-MAD, where later ones have 112."], "first_starts_that_became_something_else_on_PET-MAD": {"CH3CHCH2*": 1}, "formation_energy_eV": {"reaction": "3 CH4(g) → CH3CH2CH* + 3 H2(g)", "rev-vdW-DF2": 1.44, "r²SCAN+rVV10": 1.71, "optB88-vdW": 1.36, "RPBE": 2.19, "range": "0.83 eV, 50% of their mean size (0.35 eV without RPBE)", "signs": "agree"}, "in_rev-vdW-DF2": {"bonded": "C to 2 Al", "bonds_to_the_slab_Å": {"C1–Al(s)": [2.04, 2.04]}, "own_bonds_Å": {"C1–H2": 1.11, "C1–C3": 1.52, "C3–H4": 1.11, "C3–H5": 1.11, "C3–C6": 1.53, "C6–H7": 1.1, "C6–H8": 1.1, "C6–H9": 1.1}, "bader_charge_e": -1.32, "bader_charges_e": {"C1": -1.25, "H2": -0.03, "C3": 0.06, "H4": -0.02, "H5": -0.06, "C6": 0.03, "H7": -0.01, "H8": -0.01, "H9": -0.03}, "work_function_eV": {"clean": 3.87, "with_it": 3.98}, "largest_move_of_a_slab_atom_Å": 0.52, "wavenumbers_cm-1": "58 79 126 215 238 294 429 537 748 763 882 972 1032 1050 1175 1250 1283 1351 1409 1439 1444 2808 2883 2894 2922 2983 2994", "poses_and_their_eV_above_it_on_the_structures_mesh": [["C to 2 Al", 0.0], ["C to 2 Al", 0.21], ["C to 3 Al", 0.56]], "structure_Å": "C1 0.00 0.00 1.82; H2 0.97 0.27 2.29; C3 -1.05 -0.25 2.88; H4 -1.21 0.65 3.50; H5 -2.04 -0.45 2.40; C6 -0.72 -1.43 3.81; H7 -1.49 -1.57 4.58; H8 0.25 -1.27 4.31; H9 -0.64 -2.37 3.23; Al(s) 0.31 -1.34 0.31; Al(s) -0.37 1.26 0.26"}, "run_times": ["a search for a fragment's poses with the learned potential PET-MAD (99 atoms): 456 s on 16 vCPUs (Intel Xeon).", "relaxations with a learned potential, and not DFT (99 atoms): 18 s on one shared H100.", "rev-vdW-DF2 relaxation of a slab, 6 runs (90 to 99 atoms): 31 to 392 s each on 16 vCPUs (AMD EPYC, Intel Xeon).", "rev-vdW-DF2 single point on a slab, with a search for lower electronic states, 3 runs (90 to 99 atoms): 22 to 587 s each on 16 vCPUs (AMD EPYC, Intel Xeon).", "r²SCAN+rVV10 single point on a slab, with a search for lower electronic states, 2 runs (90 to 99 atoms): 209 to 242 s each on 16 vCPUs (Intel Xeon).", "optB88-vdW single point on a slab, with a search for lower electronic states, 2 runs (90 to 99 atoms): 123 to 209 s each on 16 vCPUs (Intel Xeon).", "RPBE single point on a slab, with a search for lower electronic states, 2 runs (90 to 99 atoms): 73 to 205 s each on 16 vCPUs (Intel Xeon).", "rev-vdW-DF2 force constants of an adsorbate by finite differences in the DFT code, 2 runs (99 atoms): 453 to 568 s each on 16 vCPUs (AMD EPYC, Intel Xeon)."]}